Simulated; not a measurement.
{"film": "amorphous Ga–Zn oxide (Ga:Zn = 2:1)", "defect": "one added H", "method": "Plane-wave PAW DFT in VASP 6.6.1, with the potentials In_d, Ga_d_GW, Zn, O and H, at 450 eV, in a periodic amorphous cell of about 72 metal atoms, made self-consistent at the one k-point (¼, ¼, ¼). Each run begins with a rough one in PBEsol, which in a charged cell gives a BRMIX warning, as it starts from neutral atoms. Every run is a single point at a structure that r²SCAN relaxed in our DFT code, in a cell that a learned potential had quenched. A defect's structure is a minimum from a search about one site. It needn't be the lowest there, nor its charge the stable one. The cell has one defect for about 100 O, and a uniform background cancels any charge. Its O are matched to the perfect film's by the least movement, which also names any vacant site, and a distance from the defect is from the nearest of that site and its H. r²SCAN and LAK are meta-GGAs, and HSE06 is a screened hybrid. A shift is a core electron's binding energy, as XPS sees it, less its element's mean in the perfect cell. An initial-state shift has no hole, and is that of the depth of r²SCAN's 1s level, for the metals too. A shift with the hole comes from the cost in total energy of taking an electron from one atom's O 1s, In 3d, Ga 2p or Zn 2p shell and out of the cell, while the valence electrons relax, without spin, and the atoms and the other core electrons are held. That cost less the 1s level's depth is set against its mean over eight O, or two atoms of that metal, drawn at random from the perfect cell, and the difference is added to the initial-state shift. A defect's cell is aligned with the perfect one on the levels of the half of the atoms that lie furthest from the defect. The atoms described are any hydroxyl's O, the nearest metal to any H on metal and, where electrons are trapped, the nearby metal or pair of metals whose spheres gain most s electrons in r²SCAN. Beside an H, those must also match the metals that hold the electrons in our DFT code. If that leaves no O or no metal, the most changed one is added, which is that within 4 Å whose 1s level the defect moves most, up or down. In, Ga and Zn count as bonded to O within 2.65, 2.35 and 2.5 Å, and to H within 2.45, 2.2 and 2.25, and H to O within 1.3.", "film's_making": "The film is modelled by 8 cubic, periodic and stoichiometric cells of 168 atoms, with no surface and no hydrogen of their own. A learned potential cooled each from a melt, at 10 K/ps from 1,900 to 700 K, at no pressure. r²SCAN relaxed the cells to zero pressure, though a cube keeps a shear stress of about 1 GPa, and aged them: it put a vacancy (neutral, and +2) or a proton at each O, or a hydride beside each metal atom, relaxed, undid that and relaxed again, and kept any form that was over 0.04 eV lower with no O–O or metal–metal bond. A wider search can still find lower ones. A sputtered or ALD film isn't made so, and its structure may differ.", "known_errors": "An initial-state shift can have the wrong sign beside a defect: in our first 450 or so defects, r²SCAN's hole added 0.4 to 1.0 eV at a hydroxyl, and took 0.3 to 1.0 eV from a metal with trapped electrons, 0.2 ± 0.1 from a hydride's metal and 0.1 ± 0.2 from an O beside a vacancy. Beside a charged defect that was alone, with no free carriers, the shifts would be roughly 0.2 eV higher for each positive charge and lower for each negative one, which can be 100% of them, and that isn't added. The few drawn atoms leave the zero of the shifts with a hole unsure by about 0.04 eV, or 8% of a shift of 0.5 eV. In five defects' cells, a cutoff of 600 eV or four k-points moved r²SCAN's shifts by at most 0.01 eV, or 2% of their mean size. Between gases, such shifts were within about 5% of those of PySCF with all electrons, though each metal had only two or three gases. No larger cell was tried, and no second code has repeated a film.", "lab_check": "Against hydroxyls' measured O 1s shifts in eight crystalline hydroxides and oxyhydroxides, r²SCAN's were 14% (0.16 eV) off on average, mostly too small, which passes our bar of 25%. LAK's and HSE06's were 12% off. In amorphous InGaZnO₄, ZnGa₂O₄ and ZnAl₂O₄, seven separations of O 1s from a metal's line, less the same in that metal's own oxide, were 92% (0.23 eV) off in r²SCAN, which misses that bar, though the sources themselves scatter by 0.1 to 0.3 eV. The shifts of metal–metal bonds in GaSe and InSe had the right sign and were 33% too small, but are too few for a test. No shift at a vacancy or a hydride was checked.", "series": "XPS shifts: added H atoms in amorphous Ga–Zn oxide (Ga:Zn = 2:1)", "cell": {"name": "cell 1, site 114", "atoms_with_no_defect": "Ga48 Zn24 O96", "side_Å": 12.83, "film's_density_g/cm³": 5.08}, "charge": "+1", "hydrogen_is": "a hydroxyl", "atoms_within_4_Å_of_the_defect_or_described_below,_by_their_numbers_in_this_cell,_xyz_in_Å": "H 168: 0.00 0.00 0.00; O 108: 0.54 -0.58 0.56; O 112: -1.74 0.76 1.07; Zn 63: -0.79 -0.73 2.02; Ga 1: 1.67 0.72 1.63; O 92: 1.32 2.10 0.48; O 114: -0.85 -1.43 -1.92; O 150: -0.31 1.79 -2.03; Zn 60: 1.56 1.82 -1.45; Ga 45: -1.04 0.24 -2.77; Ga 32: 0.50 -2.61 -1.58; Ga 30: -3.10 0.11 0.03; O 91: 2.42 0.17 -1.95; O 81: 0.72 0.05 3.16; O 84: -2.71 0.57 -1.72; Ga 34: 3.09 -0.93 -0.68; O 74: 3.16 -0.29 1.02; O 134: 2.11 -2.53 -0.76; O 140: -3.22 -1.79 -0.25; O 86: -0.82 -3.61 -0.61; Ga 20: -2.21 -2.69 -1.52; Ga 9: -1.25 3.30 -1.53; Ga 22: -2.35 1.95 2.34; O 157: -1.07 3.72 0.32; O 158: -2.34 -1.50 2.74; Ga 18: 0.77 3.78 0.94; O 160: 0.56 -0.31 -3.94", "atoms": [{"line": "O 1s of atom 108", "is": "a hydroxyl's O", "neighbours_(and_how_many_O_each_metal_has)": "Zn at 1.98 Å (4 O), Ga at 2.03 Å (5 O); H at 0.968 Å", "from_the_defect_Å": 0.97, "in_the_perfect_film": "Ga at 1.79 Å (4 O), Zn at 1.90 Å (4 O), Ga at 1.96 Å (5 O)", "moved_from_there_Å": 0.31, "initial-state_shift_in_r²SCAN_eV": 0.11, "of_which_the_change_from_the_perfect_film_eV": 0.63, "shift_with_the_hole_eV": {"r²SCAN": 0.68, "LAK": 0.82, "HSE06": 0.68}}, {"line": "Ga 2p of atom 32", "is": "the most changed metal within 4 Å", "neighbours": "O at 1.81, 1.83, 1.89 and 1.92 Å; nearest metal Ga at 2.72 Å", "from_the_defect_Å": 3.09, "in_the_perfect_film": "O at 1.79, 1.84, 1.84 and 1.91 Å; nearest metal Ga at 2.77 Å", "moved_from_there_Å": 1.18, "initial-state_shift_in_r²SCAN_eV": 0.73, "of_which_the_change_from_the_perfect_film_eV": 0.52, "shift_with_the_hole_eV": {"r²SCAN": 0.72, "LAK": 0.75, "HSE06": 0.78}}], "other_atoms_within_4_Å": {"columns": "the atom (and its neighbours), its distance from the defect in Å, its initial-state shift in r²SCAN, and the change in that from the perfect film, in eV", "rows": ["O 112 (Ga2Zn) 2.18 -0.33 0.10", "Zn 63 (4 O) 2.28 0.36 0.23", "Ga 1 (5 O) 2.44 -0.02 0.02", "O 92 (Ga2Zn) 2.53 -0.14 0.02", "O 114 (Ga3) 2.54 0.43 0.18", "O 150 (Ga2Zn) 2.73 0.09 0.09", "Zn 60 (4 O) 2.80 0.01 0.03", "Ga 45 (5 O) 2.96 0.04 0.08", "Ga 30 (4 O) 3.11 0.18 0.02", "O 91 (Ga2Zn) 3.11 0.12 0.01", "O 81 (Ga2Zn2) 3.24 0.47 0.15", "O 84 (Ga3) 3.26 0.03 0.05", "Ga 34 (4 O) 3.30 -0.10 -0.03", "O 74 (Ga3) 3.33 0.11 0.01", "O 134 (Ga3) 3.38 0.70 0.13", "O 140 (Ga3) 3.69 1.02 0.09", "O 86 (Ga3) 3.75 0.61 -0.03", "Ga 20 (4 O) 3.80 0.79 0.04", "Ga 9 (4 O) 3.84 0.29 0.01", "Ga 22 (4 O) 3.85 -0.35 0.02", "O 157 (Ga3) 3.89 0.47 -0.07", "O 158 (Ga2Zn) 3.91 -0.06 -0.01", "Ga 18 (4 O) 3.98 -0.25 -0.07", "O 160 (Ga3) 3.99 -0.41 0.12"]}, "initial-state_shifts_in_r²SCAN_of_the_cell's_95_O_other_than_a_hydroxyl's": {"mean_change_from_the_perfect_film_of_the_14_within_4_Å_eV": 0.06, "greatest_eV": {"here": 1.02, "at_the_same_sites_in_the_perfect_film": 0.99}, "number_over_+0.8_eV": {"here": 6, "at_the_same_sites_in_the_perfect_film": 5}}, "rough_addition_to_the_shifts_beside_the_defect_if_it_were_alone,_with_no_background_or_free_carriers,_as_a_point_charge_in_the_film's_calculated_static_permittivity_eV": 0.25, "mean_seconds_for_one_hole_on_16_vCPUs,_with_the_last_two_starting_from_r²SCAN's_orbitals": {"the start in PBEsol": 261, "r²SCAN": 326, "LAK": 356, "HSE06": 2827}, "run_times": ["r²SCAN ground state, with core levels and field gradients, in VASP, 2 runs (168 to 169 atoms): 340 to 550 s each on 16 vCPUs (Intel Xeon).", "single points with a core hole in r²SCAN, then LAK, then HSE06, in VASP, 2 runs (169 atoms): 3,476 to 4,068 s each on 16 vCPUs (AMD EPYC).", "LAK ground state, with core levels and field gradients, in VASP (169 atoms): 517 s on 16 vCPUs (AMD EPYC).", "HSE06 ground state, with core levels and field gradients, in VASP (169 atoms): 3,158 s on 16 vCPUs (Intel Xeon)."]}